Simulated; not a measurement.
{"title": "Dissociative adsorption, on bare Mo(110): Cu(acac)₂ dissociates at its bond to acac", "sort": "dissociative adsorption", "process": "Steps of this sort occur in chemical vapour and atomic layer deposition. These molecules and this surface are one of many combinations that were calculated for comparison, and need not be a working process.", "equation": "Cu(acac)₂ → Cu(acac)* + acac*", "notation": "A star marks what is bound to the surface. acac is acetylacetonato.", "surface": "bare Mo(110)", "molecules": ["Cu(acac)₂, bis(acetylacetonato)copper"], "series": [{"series": "on several surfaces: Cu(acac)₂ dissociates at its bond to acac", "what_changes": "the surface", "here": "bare Mo(110)"}], "method": {"slab": "The slab was cut from the bulk crystal, with 4 atomic layers. The lowest 2 are held at the bulk's places. The cell has r²SCAN+rVV10's own lattice constants. For this record DFT relaxed all but the 32 held atoms of the slab's 64 (Mo₆₄), in a periodic cell of 10.89 by 10.89 Å at 109° (1.12 nm²) that is 25 Å high.", "dft": "Plane-wave PAW DFT in our DFT code, with a cutoff of 540 eV (around which the plane waves fade out), a 3×3 mesh of k-points centred on Γ, Gaussian smearing of 0.2 eV and a dipole correction. Each gas is one molecule in a box, at the same cutoff. Structures were converged on r²SCAN+rVV10's own forces, to 0.03 eV/Å unless a doubt says otherwise, by our optimiser, in which a learned potential only chooses the next point. Each energy is then a single point with a search for lower electronic states, magnetic ones included. The values in rev-vdW-DF2 and RPBE are such single points on r²SCAN+rVV10's structures, and not those methods' own minima or saddles. RPBE has no dispersion term, so can put a state that dispersion binds, as it does a large adsorbed molecule, far too high.", "search": "Paths were searched with the potential PET-MAD (PET-MAD-S 1.6, learned from r²SCAN without spin), with D3(BJ) added. From 4 choices of reacting atoms it relaxed 224 poses with the bonds half made, tried to climb from 35 of them to saddles, and drove the bonds from 52 other starts, and found 8 paths, repeats included. The choices were of these sorts: over one Mo atom; with the molecule's Cu brought to a Mo atom bonded to ten Mo, and its O to a Mo atom bonded to ten Mo. A second learned potential made 155 further searches for saddles and relaxed 200 poses of the adsorbed gas. The path that is given began as the second potential's proposal. 3 of the lowest paths were then tried in DFT. The record gives one that runs downhill from the gas if there is one, and otherwise the lowest, preferring those without side reactions. Each saddle has a negative curvature in DFT, and was followed down on both sides. A lower path, or another reaction altogether, may exist. Any barrier between the gas and the path's start wasn't searched for in DFT.", "zero_point_terms": "They are harmonic, from the vibrations of 8 atoms at and around the reacting bonds, with all the others held. Each is for r²SCAN+rVV10's own states, and needn't suit a method whose value is between others. None is given for a value whose free molecule isn't wholly among those atoms.", "warnings": "The optimiser's points go through the program's interface for dynamics, which can warn of a trajectory's energy whenever the search jumps to an unrelated structure. A real change of electronic state at a given structure shows against its single point, and is then listed as a doubt."}, "known_errors": ["This sort of step missed our check against measurements. Against 10 barriers from the gas to the dissociation of H₂, CH₄ and NH₃ on elemental metals, derived from experiments, r²SCAN+rVV10 was off by 0.34 eV on average (55% of their mean size), and too low in 9. Of 24 differences over 0.3 eV between those cases, r²SCAN+rVV10 had the right sign in 24, and was off by 0.26 eV (35%) on average. Most of the references are for a rigid face, where ours relaxes. That of H₂ on Ru is on the way in from the gas, where ours is a later saddle. No precursor was checked.", "In 97 random steps of this kind, searched with one potential, a second search with twice the tries found a path more than 0.1 eV lower, or one with no barrier, in 16, where barriers averaged 0.9 eV. Three slower ones hadn't ended, and neither search can find a mechanism that wasn't among its routes.", "On our structures, mostly of non-metals, VASP's single points repeated 133 of r²SCAN+rVV10's barriers to 0.008 eV on average (1% of their mean size), and 159 reaction energies to 0.012 eV (1%). A finer k-mesh moved such values by under 0.01 eV on average (under 1%), and by 0.17 eV at most.", "Energies are electronic ones, extrapolated to no smearing, with no zero-point, thermal or entropy terms and no spin–orbit coupling. They hold for this slab and coverage, and the slab's size wasn't varied for this case."], "doubts": ["Some of these results are doubtful; see the notes after them."], "reacting_bonds": {"site_and_mechanism": "over one Mo atom", "bonds_to_break": ["Cu65–O68", "Cu65–O72"], "pairs_that_the_search_drew_together": ["Cu65–Mo52", "O68–Mo52"]}, "outcome": "One saddle was found on the path.", "values": [{"quantity": "barrier, for a later part of the step"}, {"quantity": "saddle's energy from the gas, for a later part of the step"}, {"quantity": "reverse barrier, for a part of the step"}, {"quantity": "adsorption energy", "definition": "The energy of the adsorbed complex less that of the reactants apart. It's negative where the gas binds. The value includes a change in the gas, in which Cu65–O86 parted. Only places near the reacting sites were searched.", "eV": {"r²SCAN+rVV10": -5.87, "rev-vdW-DF2": -5.4, "RPBE": -1.16}, "agreement": "The slab's 2 methods with dispersion agree on the sign, and span 0.47 eV, or 8% of r²SCAN+rVV10's value. RPBE, without dispersion, has the same sign as r²SCAN+rVV10."}, {"quantity": "reaction energy", "definition": "The energy of the path's end less that of the reactants apart. It's negative where the step releases energy. The product is the minimum in which this path ends, and may not be the lowest.", "eV": {"r²SCAN+rVV10": -6.09, "rev-vdW-DF2": -5.73, "RPBE": -1.88}, "agreement": "The slab's 2 methods with dispersion agree on the sign, and span 0.36 eV, or 6% of r²SCAN+rVV10's value. RPBE, without dispersion, has the same sign as r²SCAN+rVV10."}], "notes": ["A separate search over sites and conformers found no product of this equation alone that lies more than 0.05 eV below this path's.", "The first search's path had its top at -5.49 eV from the reactants apart in r²SCAN+rVV10, and a saddle at which none of the step's bonds was clearly changing. So the search was repeated from another seed. That gave a path whose saddles and end reach -5.89 eV, and whose last energy, with any further reactions, is -5.92 eV. It was less sound or not clearly better, so this record gives the first. The first's last energy is -6.09 eV.", "No rate is given, since the barrier or the vibrations that were calculated don't support one."], "states": {"about": "All of these are r²SCAN+rVV10's, unless a key names another method. An atom's number is its place in the cell, and a bonded neighbour is any atom within about 1.3 times the sum of the covalent radii, which at a saddle can be a mere contact. Energies count from the surface before the step, with any arriving gas far away. An imaginary wavenumber is from DFT's curvature along a direction that the optimiser's model gave, so its size is a lower limit. Stiff vibrations are the harmonic ones above 1300 cm⁻¹, of the atoms around the reacting bonds alone. Atoms' moments are Hirshfeld's. Where a molecule has no bound empty level, its LUMO is a state of its box. A d band's centre is taken from 10 eV below the Fermi level to 5 eV above. The dipole is the whole cell's, and is positive where its positive end is on top.", "in_order": [{"state": "the surface before the step", "is": "a minimum", "bonded_neighbours_Å": {"Mo52": "10 Mo at 2.65 to 3.14"}, "bader_charges_e": {"Mo52": -0.07}, "work_function_eV": 4.74, "d_band_centres_from_the_fermi_level_eV": {"Mo52": -0.34}, "dipole_e_Å": 0.08}, {"state": "the arriving gas", "is": "a molecule of CuC₁₀H₁₄O₄", "lengths_Å": {"Cu65–O68": 1.91, "Cu65–O72": 1.91}, "stiff_vibrations_per_cm": [1430, 1560], "bonded_neighbours_Å": {"Cu65": "O72 1.91, O82 1.91, O86 1.91, O68 1.91", "O68": "C67 1.27, Cu65 1.91", "O72": "C70 1.27, Cu65 1.91"}, "bader_charges_e": {"Cu65": 1.21, "O68": -1.18, "O72": -1.18}, "moments_muB": {"molecule": 1.0, "Cu65": 0.62}, "homo_lumo_gap_eV": {"r²SCAN+rVV10": 1.88}}, {"state": "the adsorbed complex", "is": "a minimum off the path, the lowest that was found with the gas whole and none of the step's bonds parted, which may lie at another site", "energy_eV": -5.87, "lengths_Å": {"Cu65–O68": 2.06, "Cu65–O72": 1.88, "O68–Mo49": 2.1, "O72–Mo61": 2.11}, "bonded_neighbours_Å": {"Mo49": "O68 2.10, 10 Mo at 2.61 to 3.12, C67 2.64, Cu65 2.79", "Mo61": "O72 2.11, C70 2.62, 10 Mo at 2.68 to 3.17, Cu65 2.75", "Cu65": "O72 1.88, O82 1.95, O68 2.06, Mo64 2.68, Mo61 2.75, Mo49 2.79", "O68": "C67 1.37, Cu65 2.06, Mo49 2.10", "O72": "C70 1.40, Cu65 1.88, Mo61 2.11"}, "bader_charges_e": {"Mo49": 0.36, "Mo61": 0.36, "Cu65": 0.7, "O68": -1.18, "O72": -1.14, "sum over the atoms from the gas": -2.98}, "work_function_eV": 3.22, "dipole_e_Å": 0.98, "other_bonds_since_the_reactants": "Mo49–Cu65, Mo49–C67, Mo49–O68, Mo50–C67, Mo50–C69, Mo50–C70, Mo52–O82, Mo54–H75 and 16 more formed, and Cu65–O86 parted"}, {"state": "the path's start", "is": "a minimum", "energy_eV": -5.51, "lengths_Å": {"Cu65–O68": 1.93, "Cu65–O72": 3.63, "Cu65–Mo52": 2.61, "O68–Mo52": 2.05}, "stiff_vibrations_per_cm": [1319], "bonded_neighbours_Å": {"Mo52": "O68 2.05, C67 2.47, 10 Mo at 2.59 to 3.33, Cu65 2.61", "Cu65": "O68 1.93, O86 1.96, O82 2.16, Mo52 2.61, Mo53 2.61, Mo49 2.85, Mo56 3.13", "O68": "C67 1.46, Cu65 1.93, Mo52 2.05", "O72": "C70 1.35, Mo56 2.14, Mo55 2.15"}, "bader_charges_e": {"Mo52": 0.4, "Cu65": 0.57, "O68": -1.06, "O72": -1.27, "sum over the atoms from the gas": -2.8}, "work_function_eV": 3.41, "dipole_e_Å": 0.86, "other_bonds_since_the_reactants": "Mo49–Cu65, Mo49–C81, Mo49–O82, Mo50–C80, Mo50–C81, Mo50–H88, Mo51–C67, Mo52–C67 and 10 more formed"}, {"state": "the saddle", "is": "a saddle", "energy_eV": -5.49, "lengths_Å": {"Cu65–O68": 1.95, "Cu65–O72": 3.6, "Cu65–Mo52": 2.59, "O68–Mo52": 2.05}, "imaginary_wavenumber_per_cm": 83, "stiff_vibrations_per_cm": [1332], "bonded_neighbours_Å": {"Mo52": "O68 2.05, C67 2.50, Cu65 2.59, 10 Mo at 2.60 to 3.32", "Cu65": "O68 1.95, O86 1.97, O82 2.15, Mo52 2.59, Mo53 2.62, Mo49 2.84, Mo56 3.14", "O68": "C67 1.46, Cu65 1.95, Mo52 2.05", "O72": "C70 1.35, Mo55 2.11, Mo56 2.14"}, "bader_charges_e": {"Mo52": 0.4, "Cu65": 0.56, "O68": -1.06, "O72": -1.28, "sum over the atoms from the gas": -2.81}, "work_function_eV": 3.37, "dipole_e_Å": 0.89, "other_bonds_since_the_reactants": "Mo49–Cu65, Mo49–C81, Mo49–O82, Mo50–C80, Mo50–C81, Mo50–H88, Mo51–C67, Mo52–C67 and 11 more formed"}, {"state": "the path's end", "is": "a minimum", "energy_eV": -6.09, "lengths_Å": {"Cu65–O68": 2.8, "Cu65–O72": 3.33, "Cu65–Mo52": 2.59, "O68–Mo52": 2.1}, "bonded_neighbours_Å": {"Mo52": "O68 2.10, C67 2.44, Cu65 2.59, 10 Mo at 2.59 to 3.25", "Cu65": "O86 2.07, C69 2.09, Mo52 2.59, Mo53 2.61, Mo56 2.70", "O68": "C67 1.45, Mo52 2.10, Mo64 2.18", "O72": "C70 1.32, Mo51 2.17, Mo55 2.22"}, "bader_charges_e": {"Mo52": 0.37, "Cu65": 0.3, "O68": -1.11, "O72": -1.26, "sum over the atoms from the gas": -2.97}, "work_function_eV": 3.25, "dipole_e_Å": 0.96, "other_bonds_since_the_reactants": "Mo49–C81, Mo49–O82, Mo50–C80, Mo50–C81, Mo50–H88, Mo51–C67, Mo51–O72, Mo52–C67 and 11 more formed, and Cu65–O82 parted"}]}, "structures": {"about": "Positions in Å of the reacting groups and the atoms that hold them, with the vacuum along +z. The slab is periodic in its plane, so two bonded atoms may be printed a cell apart. The minima and saddles are r²SCAN+rVV10's.", "the path's start": "Mo49 3.63 5.14 12.68; Mo50 2.72 7.74 12.66; Mo51 5.39 0.03 12.61; Mo52 4.50 2.46 12.72; Mo53 6.48 5.14 12.64; Mo54 5.43 7.77 12.73; Mo55 8.24 0.04 12.64; Mo56 7.20 2.60 12.61; Mo58 8.16 7.72 12.62; Mo63 2.69 -0.03 12.56; Mo64 1.79 2.55 12.57; Cu65 5.31 3.99 14.67; C66 3.60 0.20 15.29; C67 4.74 1.05 14.74; O68 4.20 2.41 14.75; C69 5.90 0.98 15.67; C70 7.22 1.15 15.47; C71 8.23 1.12 16.56; O72 7.79 1.38 14.26; H73 3.88 -0.85 15.39; H74 3.31 0.58 16.28; H75 2.65 0.28 14.71; H76 5.63 0.78 16.71; H77 8.74 2.09 16.63; H78 9.01 0.38 16.32; H79 7.79 0.87 17.52; C80 2.77 7.61 15.21; C81 3.93 6.84 14.65; O82 3.73 5.47 14.71; C83 5.24 7.41 14.94; C84 6.50 6.78 14.76; C85 7.72 7.46 15.32; O86 6.65 5.42 14.72; H87 3.09 8.49 15.77; H88 1.98 8.06 14.48; H89 2.15 6.95 15.82; H90 5.24 8.36 15.45; H91 7.54 8.51 15.54; H92 8.64 7.37 14.68; H93 8.04 6.93 16.22", "the saddle": "Mo49 3.62 5.14 12.68; Mo50 2.71 7.74 12.66; Mo51 5.37 0.04 12.65; Mo52 4.47 2.48 12.71; Mo53 6.47 5.13 12.64; Mo54 5.43 7.76 12.73; Mo55 8.26 0.00 12.62; Mo56 7.21 2.60 12.62; Mo58 8.16 7.72 12.61; Mo63 2.70 -0.03 12.56; Mo64 1.79 2.55 12.57; Cu65 5.27 3.98 14.67; C66 3.43 0.22 15.29; C67 4.59 1.04 14.76; O68 4.11 2.42 14.73; C69 5.72 0.96 15.73; C70 7.03 1.07 15.46; C71 8.12 1.08 16.48; O72 7.49 1.19 14.19; H73 3.68 -0.83 15.43; H74 3.09 0.64 16.25; H75 2.49 0.29 14.68; H76 5.44 0.85 16.77; H77 8.66 2.03 16.43; H78 8.86 0.30 16.25; H79 7.74 0.93 17.49; C80 2.75 7.61 15.21; C81 3.91 6.82 14.66; O82 3.71 5.46 14.71; C83 5.22 7.40 14.94; C84 6.48 6.76 14.77; C85 7.70 7.44 15.33; O86 6.63 5.40 14.72; H87 3.07 8.46 15.81; H88 1.99 8.10 14.48; H89 2.11 6.94 15.78; H90 5.23 8.35 15.45; H91 7.53 8.50 15.54; H92 8.62 7.35 14.69; H93 8.02 6.92 16.24", "the path's end": "Mo49 3.64 5.15 12.70; Mo50 2.69 7.69 12.62; Mo51 5.40 0.11 12.72; Mo52 4.50 2.53 12.58; Mo53 6.43 5.15 12.67; Mo54 5.45 7.74 12.70; Mo55 8.18 0.02 12.67; Mo56 7.30 2.61 12.50; Mo58 8.15 7.72 12.61; Mo63 2.70 -0.08 12.56; Mo64 1.83 2.54 12.68; Cu65 5.83 3.48 14.59; C66 3.31 0.15 15.32; C67 4.15 1.19 14.59; O68 3.30 2.32 14.29; C69 5.27 1.68 15.49; C70 6.52 1.08 15.41; C71 7.63 1.27 16.39; O72 6.79 0.30 14.38; H73 3.92 -0.71 15.62; H74 2.84 0.61 16.20; H75 2.44 -0.25 14.73; H76 4.97 2.08 16.47; H77 8.51 1.67 15.87; H78 7.92 0.31 16.81; H79 7.34 1.95 17.19; C80 2.72 7.53 15.19; C81 3.90 6.77 14.65; O82 3.75 5.42 14.68; C83 5.20 7.38 14.92; C84 6.46 6.75 14.79; C85 7.67 7.44 15.33; O86 6.60 5.40 14.73; H87 3.02 8.42 15.74; H88 1.91 7.92 14.45; H89 2.12 6.86 15.81; H90 5.19 8.35 15.40; H91 7.49 8.50 15.53; H92 8.59 7.34 14.70; H93 7.99 6.94 16.25"}, "notes_on_the_results": {"doubts": ["Off the path, the search met a minimum at -5.91 eV in r²SCAN+rVV10, in which bonds have already changed (Cu65–O68 parted). So there may be an easier way, and no value counts from it.", "At the path's start Cu65–O72 parted already. No saddle was located for that, and one may lie higher.", "In the saddle the molecule comes within 2.4 Å of its periodic image, so the values are those of a crowded layer.", "At the saddle none of the step's own bonds is clearly forming or breaking: each is either well beyond a bond's length or little changed by the unstable mode, in which O72 moves most. So it's either a very loose saddle or that of another motion on the way, such as a group's turning. Values that rest on it are this path's, and a better path may lie lower."]}, "run_times": ["search for the step's paths with the learned potential PET-MAD and D3(BJ), 2 runs (93 atoms): 6,990 to 8,354 s each on 16 vCPUs (AMD EPYC, Intel Xeon).", "first guesses at the step's saddles with the learned potential PET-MAD and D3(BJ), 2 runs (93 atoms): 267 to 284 s each on 16 vCPUs (Intel Xeon).", "searches for saddles and their ends with a learned potential, and not DFT, 6 runs (93 atoms): 25 to 337 s each on one shared H100.", "turning groups about their bonds, with no energies, 2 runs: 2 to 3 s each on 4 vCPUs (AMD EPYC).", "relaxations with a learned potential, and not DFT, 3 runs (93 atoms): 39 to 93 s each on one shared H100.", "checks of the proposed structures with the learned potential PET-MAD and D3(BJ), 3 runs (93 atoms): 13 to 153 s each on 8 vCPUs (AMD EPYC, Intel Xeon).", "r²SCAN+rVV10 relaxation in our DFT code, with the learned potential PET-MAD choosing the steps (64 atoms): 118 s on 16 vCPUs (AMD EPYC).", "r²SCAN+rVV10 single point in our DFT code, with a search for lower electronic states (64 atoms): 752 s on 16 vCPUs (AMD EPYC).", "r²SCAN+rVV10 relaxation of a molecule in our DFT code, with the learned potential PET-MAD choosing the steps, 2 runs (29 atoms): 71 to 670 s each on 16 vCPUs (AMD EPYC).", "r²SCAN+rVV10 single point of a molecule in our DFT code, with a search for lower electronic states (29 atoms): 47 s on 16 vCPUs (AMD EPYC).", "r²SCAN+rVV10 search for saddles and their ends in our DFT code, with the learned potential PET-MAD choosing the steps, 2 runs (93 atoms): 8,060 to 19,556 s each on 32 vCPUs (AMD EPYC).", "r²SCAN+rVV10 single point in our DFT code, with a search for lower electronic states, 18 runs (93 atoms): 209 to 907 s each on 32 vCPUs (AMD EPYC, AMD EPYC 9755, Intel Xeon).", "r²SCAN+rVV10 relaxation in our DFT code, with the learned potential PET-MAD choosing the steps, 12 runs (93 atoms): 305 to 3,141 s each on 32 vCPUs (AMD EPYC, AMD EPYC 9755, Intel Xeon).", "search for the lowest product with the learned potential PET-MAD and D3(BJ) (93 atoms): 621 s on 16 vCPUs (AMD EPYC).", "rev-vdW-DF2 single point of a molecule in our DFT code, with a search for lower electronic states (29 atoms): 40 s on 16 vCPUs (AMD EPYC).", "RPBE single point of a molecule in our DFT code, with a search for lower electronic states (29 atoms): 27 s on 16 vCPUs (AMD EPYC).", "rev-vdW-DF2 single point in our DFT code, with a search for lower electronic states, 2 runs (64 to 93 atoms): 564 to 755 s each on 16 vCPUs (Intel Xeon, Intel Xeon 6975P-C).", "RPBE single point in our DFT code, with a search for lower electronic states, 2 runs (64 to 93 atoms): 371 to 533 s each on 16 vCPUs (AMD EPYC, Intel Xeon).", "rev-vdW-DF2 single points on 4 structures in our DFT code, with a search for lower electronic states (93 atoms): 1,429 s on 16 vCPUs (AMD EPYC).", "RPBE single points on 4 structures in our DFT code, with a search for lower electronic states (93 atoms): 1,477 s on 16 vCPUs (AMD EPYC).", "r²SCAN+rVV10 force constants by finite differences in our DFT code, 9 runs (29 to 93 atoms): 228 to 3,731 s each on 16 vCPUs (AMD EPYC, Intel Xeon).", "rev-vdW-DF2 single points on 3 structures in our DFT code, with a search for lower electronic states (93 atoms): 1,477 s on 16 vCPUs (Intel Xeon).", "RPBE single points on 3 structures in our DFT code, with a search for lower electronic states (93 atoms): 1,255 s on 16 vCPUs (AMD EPYC)."]}